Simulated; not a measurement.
{"formula": "La2Mn2Si2N", "space_group": "C2/m", "property": "magnetic ground state among collinear orders", "method": {"name": "r²SCAN", "program": "dft", "known_error": "On metals of V to Ni other than oxides and halides in our tests, it told rightly whether a magnet has a net moment or is an antiferromagnet in 82 of 96, made strong magnets' net moments 14% too large on average, and gave moments to 13 of 22 that have no magnetic order. Its competing phases and elements may have used any of our builds. Put on one zero, their energies agreed within 0.13 meV per atom in nine of ten, but about one magnetic run in fifty ended in another state."}, "notes": ["The moments are spins alone, and a site's is that within a sphere whose radius is about 0.4 of its atom's shortest bond.", "Plain r²SCAN's moments in the antiferromagnetic metals that we tested were about right where the measured ones are large, but 1 to 2 μB too high where those are about 2 μB or less. Plain r²SCAN also gives moments, small or large, to many metals that have no magnetic order."], "caution": "Some of these results are doubtful; see the notes after them.", "values": {"magnetic_order": "antiferromagnetic", "kind_of_order_is_decided_in_this_method": true, "net_moment_μB_per_formula_unit": 0.0, "site_moments_μB": {"Mn": [3.02, -3.02]}, "list_of_orders": [{"order": "the ground state's order (spins opposed in all of the Mn–Mn pairs at 2.91 Å, all at 3.86 Å, all at 5.62 Å and none at 5.65 Å)", "energy_meV_per_magnetic_atom": -180}, {"order": "spins opposed in all of the Mn–Mn pairs at 2.91 Å, all at 3.86 Å, all at 5.62 Å and all at 5.65 Å", "energy_meV_per_magnetic_atom": -175}, {"order": "spins opposed in all of the Mn–Mn pairs at 2.91 Å, none at 3.86 Å, none at 5.62 Å and none at 5.65 Å", "energy_meV_per_magnetic_atom": -100}, {"order": "spins opposed in all of the Mn–Mn pairs at 2.91 Å, none at 3.86 Å, none at 5.62 Å and all at 5.65 Å", "energy_meV_per_magnetic_atom": -94}, {"order": "parallel spins", "energy_meV_per_magnetic_atom": 0}]}, "structure": {"cell": {"a": 11.27, "b": 4.085, "c": 7.304, "beta": 128.61}, "sites": [["La", "4i", 0.4382, 0, 0.7142], ["Mn", "4i", 0.1984, 0, 0.078], ["Si", "4i", 0.1458, 0, 0.6878], ["N", "2a", 0, 0, 0]], "relaxed_in": "r²SCAN", "starting_structure": "a calculated one from the Alexandria database"}, "ground_state": {"method": "r²SCAN", "program": "dft", "energy_above_hull_meV_per_atom": 35}, "notes_on_the_results": {"notes": ["By their coarse meshes of k-points, the list's energies can be several meV off.", "Spins are opposed in all of the Mn–Mn pairs at 2.91 Å and in all at 3.86 Å. The pairs that N bridges at over 140° are Mn–N–Mn at 3.86 Å (180°), all opposed.", "This is the lowest state found from 28 collinear starts. The list's distances and energies, per Mn, are from rougher runs with fewer k-points, on one structure close to the final one. With the two compared states relaxed and with the full k-points, this state lies 138 meV per Mn below parallel spins. The list leaves out further states, from −78 up."]}}